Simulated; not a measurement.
{"step": "Ir(C2H4)2(acac)* → Ir(C2H4)(acac)* + C2H4*", "covered_by": "O*, 14 in the cell, or 7.7 a nm²", "abbreviations": {"acac": "acetylacetonate, C5H7O2"}, "face": "Ir(211)", "about": "Part of a network of reactions for the thermal atomic layer deposition of Ir on itself. The slab was cut from the crystal at rev-vdW-DF2's lattice (a = 3.859 Å), and is 8.5 Å thick, with its lowest 50% of atoms held. It has (111) terraces three atoms wide, between (100) steps. In rev-vdW-DF2's tests of this slab with Cl, CO and an adatom, a finer k-mesh than the energies' moved an energy of adsorption by up to 0.008 eV (0.4%), a wider cell (where the site was the same) by 0.009 eV (0.5%), and more held layers by 0.02 eV (1.2%), where the percentages are of those energies' mean size.", "method": "Plane-wave PAW DFT in our DFT code. rev-vdW-DF2 made the structures and vibrations, from starts that learned potentials proposed, and r²SCAN+rVV10, optB88-vdW and RPBE are single points on those structures. optB88-vdW is close kin to rev-vdW-DF2, so their agreement shows little. RPBE has no dispersion, so it binds large fragments too weakly, to the slab and to each other. A star marks what is adsorbed. Energies are electronic, with no zero-point energy unless they say so. PET-MAD ran with D3 dispersion. The slab is Ir120, with its lowest 60 atoms held, in a cell of 1.82 nm² by 27.5 Å, with a dipole correction. Its k-mesh is 2×2 shifted for structures and 2×2 shifted for energies, which are extrapolated from a Gaussian smearing of 0.2 eV. Each energy had a search for lower electronic states. rev-vdW-DF2's also tested for a magnet, and the other methods have spin only where it found one. In a bond or a structure the slab's atoms are marked (s) and the layer's (l), and z is from the slab's highest atom under the layer alone. Atoms count as bonded within 1.22 times the sum of their covalent radii plus 0.1 Å, and hollows of different stacking aren't told apart. Wavenumbers are with the slab held still, so by the reduced mass the stretch of a bond to one of its atoms is too low, by up to about half where that atom is much the lighter. The layer is held still too, so the stretch of a heavy atom's bond to one of its light atoms can be several times too low. The layer's copies are spectators, and whatever the equation names is added to them. Every structure has that same count, which stay whole on the slab but are arranged anew, and its energy is taken against the layer alone, as its own search arranged it, which needn't be the lowest way. What is added can squeeze the spectators into the rest of a small cell, which can cost more than on a wide face at this coverage. Only a metal atom that is added, bare or in a complex, may bond to spectators, and not if one of its ligands is their like. Any other bond to one counts as another species, and so as another step. Whether such a layer would form, or last at a process's temperature, isn't tested here. Each reactant and product is at its lowest found, in a cell of its own with the whole layer. But Ir(C2H4)2(acac)* was sought by landing the free molecule, so a lower form may lie behind a barrier. A path may pass through such a form, and the values still count from the given one.", "the_layer_alone_in_rev-vdW-DF2": {"copies_by_their_bonds": {"O to 2 Ir": 10, "O to 3 Ir": 4}}, "search": "The learned potential PET-MAD began 32 scans, tried tops in 144 further arrangements of the spectators, and refined the lowest. DFT tried 1 of its lowest paths, and a lower one may exist. Moves between sites, of the spectators too, are taken to be faster than the step.", "known_errors": ["Against 15 barriers of small molecules on Ru, Rh, Ir and NiAl, derived from measurements (three are those of functionals that match molecular beams, one of them RPBE), the mean absolute error was 0.41 eV (46% of the mean size) in rev-vdW-DF2, 0.50 (55%) in r²SCAN+rVV10, 0.35 (39%) in optB88-vdW and 0.16 (18%) in RPBE. On average rev-vdW-DF2 put the 7 from the gas 0.56 eV (77%) too low, the 5 splittings on the surface 0.29 eV (31%) too low and the 3 recombinations 0.28 eV (22%) too high. In rev-vdW-DF2, 29 differences between them of over 0.2 eV (0.87 on average) were 58% off, and 86% had the right sign. So rev-vdW-DF2 missed our pass mark (0.2 eV and 25%, with differences under 50% off and 85% right in sign). RPBE met it. Trends between faces are barely tested. No measured case had a halogen, a precursor or a large ligand, or was on Mo or a silicide.", "In all 26 whole reactions that were checked against tabulated enthalpies (of metal halides, carbonyls and RuO₄), all four methods put the way from the gaseous precursor to the film too far uphill, by a mean 1.6 to 1.9 eV a molecule (47% to 57% of the mean size). Their spread doesn't show this error, and how it's shared among the steps is unknown.", "That check is of clean faces. Among spectators only two values were checked, water's binding among O on Ru and CO's barrier to burning among O on Rh (with 0.44 of a layer, against the measured 0.5), and the mean absolute error was 0.18 eV (20% of the mean size) in rev-vdW-DF2, 0.33 (37%) in r²SCAN+rVV10, 0.18 (21%) in optB88-vdW and 0.27 (30%) in RPBE. These are too few for a pass.", "A lower arrangement may exist. A fragment that is no step's reactant has seldom had such a start.", "Of 161 random states and tops on covered faces, a search twice as long from another seed found one lower by over 0.1 eV for 29 (18%), by 1.12 eV at most, and only a higher one for 25. It found one for 1 of the 2 that had none.", "In 14 random cases with no spin in the narrower cells, VASP's r²SCAN+rVV10 gave the saddles' heights over their two ends within 0.008 eV of this program's on average (1.0% of their mean size), and 0.04 eV at worst."], "outcome": "The top is a saddle that was converged on DFT's forces, with a negative curvature along its mode. DFT relaxations from its two sides gave the structures before and after it. Those could stop at 0.05 eV/Å, so either may be a shelf and no true minimum. It's the highest point of a path of several stages, not all of which DFT followed. The reactants are still whole on both sides of this saddle, so it only changes how they're bound. A further search went on from there towards the products, and its top lies 0.01 eV lower in rev-vdW-DF2.", "top_above_the_reactants_eV": {"covered": {"rev-vdW-DF2": 0.87, "r²SCAN+rVV10": 0.87, "optB88-vdW": 0.91, "RPBE": 1.13, "range": "0.26 eV, 28% of their mean size (0.04 eV without RPBE)"}, "clean": {"rev-vdW-DF2": 0.22, "r²SCAN+rVV10": 0.33, "optB88-vdW": 0.14, "RPBE": -0.04}}, "top_above_the_free_molecule_eV": {"covered": {"rev-vdW-DF2": -1.29, "r²SCAN+rVV10": -1.85, "optB88-vdW": -1.51, "RPBE": 1.25, "range": "3.10 eV, 210% of their mean size (0.56 eV without RPBE)", "signs": "differ, but only by RPBE's"}, "clean": {"rev-vdW-DF2": -2.98, "r²SCAN+rVV10": -3.59, "optB88-vdW": -2.95, "RPBE": -0.5}}, "rise_of_the_top_from_the_clean_face_eV": {"rev-vdW-DF2": 1.69, "r²SCAN+rVV10": 1.74, "optB88-vdW": 1.44, "RPBE": 1.75, "range": "0.31 eV, 19% of their mean size (0.30 eV without RPBE)", "signs": "agree"}, "entrance": "PET-MAD pressed the molecule through the layer onto the slab and lifted it off in several ways, and DFT relaxed only the highest point of the lowest one or two, with the height of its centre held and springs that keep its bonds from stretching far, which can raise it. A point whose layer then moved by over 0.8 Å is passed over, so the easiest way in may be lower. It lay 3.6 Å from the slab, and at -0.93 eV against the free molecule in rev-vdW-DF2. So no clear barrier over the gas was seen, but the potential may hide one further in. The layer moved by up to 0.4 Å in that relaxation, so a point further in may lie higher.", "rates": {"about": "By transition-state theory, at kT/h over the highest in free energy of the top and the two sides, with no tunnelling, diffusion or count of equivalent paths. Where two fragments meet, a constant is per site, and is to be multiplied by both coverages. The adsorbate's atoms vibrate harmonically on a rigid slab, with imaginary modes and those under 50 cm⁻¹ raised to that, which understates the entropy of what is loosely bound. They leave out the layer's own vibrations and the entropy of its arrangements. The products apart have no energy here, so no rise to them is counted.", "°C": [200, 300, 400], "forward": {"rev-vdW-DF2_zero_point_change_to_the_top_eV": -0.05, "rev-vdW-DF2_prefactor_over_the_top_at_300_°C_per_s": "2.9e+12", "log10_rate_constant_per_s": {"rev-vdW-DF2": [3.7, 5.3, 6.4], "r²SCAN+rVV10": [3.7, 5.3, 6.4], "optB88-vdW": [3.3, 4.9, 6.0], "RPBE": [1.0, 3.0, 4.5], "range": [2.7, 2.3, 1.9], "range_without_RPBE": [0.4, 0.4, 0.4]}}, "from_the_gas": {"about": "Of an ideal gas that is trapped at every collision, and then either leaves or takes this step, on 15 sites a nm². It assumes a free way to where the path begins, which may be a ready hole in the layer, so the real chance may be orders of magnitude lower.", "collisions_per_site_and_s_at_10_Pa": [4300.0, 3900.0, 3600.0], "log10_chance_per_collision_if_the_way_in_is_free": {"rev-vdW-DF2": [0.0, 0.0, 0.0], "r²SCAN+rVV10": [0.0, 0.0, 0.0], "optB88-vdW": [0.0, 0.0, 0.0], "RPBE": [-20.2, -17.7, -15.9], "range": [20.2, 17.7, 15.9], "range_without_RPBE": [0.0, 0.0, 0.0]}}}, "in_rev-vdW-DF2": {"apart": {"Ir(C2H4)2(acac)*": "Ir to 1 Ir; Ir to a spectator's O"}, "along_the_path": {"before": {"eV_against_the_top_on_the_structures_mesh": -0.85, "parting_Ir1–C2_Å": 2.14, "bonded": "Ir to 1 Ir; Ir to a spectator's O"}, "top": {"eV_against_the_top_on_the_structures_mesh": 0.0, "parting_Ir1–C2_Å": 2.12, "bonded": "Ir to 1 Ir; C to 1 Ir; Ir to a spectator's O"}, "after": {"eV_against_the_top_on_the_structures_mesh": -0.36, "parting_Ir1–C2_Å": 2.15, "bonded": "Ir to 2 Ir; C to 1 Ir; Ir to a spectator's O"}}, "at_the_top": {"bonds_to_the_slab_Å": {"Ir1–Ir(s)": [2.61], "C11–Ir(s)": [2.45]}, "own_bonds_Å": {"Ir1–C2": 2.12, "Ir1–C5": 2.13, "C2–C5": 1.42, "Ir1–C8": 2.1, "C8–C11": 1.45, "C14–C18": 1.49, "Ir1–O19": 2.1, "C18–O19": 1.3, "C18–C20": 1.4, "C20–C22": 1.4, "C22–C23": 1.5, "Ir1–O27": 2.08, "C22–O27": 1.28}, "bader_charge_e": 0.7, "bader_charges_e": {"Ir1": 1.02, "C2": -0.1, "C5": -0.09, "C8": -0.09, "C11": -0.08, "C14": 0.02, "C18": 0.7, "O19": -1.07, "C20": -0.03, "C22": 0.74, "C23": 0.02, "O27": -1.04}, "work_function_eV": {"the_layer_alone": 6.82, "with_it": 5.51}, "wavenumbers_cm-1": "131i 28 54 57 62 80 95 116 133 141 150 161 170 184 188 207 217 228 253 261 298 414 426 438 510 535 537 585 639 648 678 771 776 812 852 905 907 915 944 967 975 992 999 1006 1013 1017 1042 1108 1184 1190 1194 1203 1257 1340 1341 1359 1378 1395 1405 1414 1424 1427 1436 1469 1498 1522 2940 2945 2960 2995 3012 3012 3017 3019 3035 3059 3061 3089 3107 3108 3113", "to_the_nearest_spectators_Å": ["Ir1–O(l) 2.06", "H13–O(l) 2.16", "H17–O(l) 2.39"], "structure_Å": "Ir1 0.00 0.00 2.47; C2 -0.97 -1.12 3.98; H3 -1.86 -0.58 4.32; H4 -0.28 -1.42 4.76; C5 -1.03 -1.84 2.75; H6 -0.38 -2.71 2.60; H7 -1.96 -1.86 2.18; C8 1.83 -0.84 3.07; H9 2.24 -0.11 3.78; H10 1.70 -1.83 3.51; C11 2.46 -0.84 1.76; H12 3.02 0.05 1.48; H13 2.89 -1.77 1.40; C14 -3.77 2.20 2.44; H15 -3.87 2.44 1.37; H16 -4.14 3.05 3.03; H17 -4.40 1.32 2.62; C18 -2.35 1.87 2.74; O19 -1.86 0.89 2.04; C20 -1.66 2.61 3.71; H21 -2.20 3.46 4.12; C22 -0.36 2.41 4.19; C23 0.28 3.47 5.05; H24 0.99 3.02 5.74; H25 -0.47 4.06 5.59; H26 0.83 4.15 4.38; O27 0.39 1.40 3.95; Ir(s) 0.80 -0.38 0.01; O(l) 0.99 1.25 1.17; O(l) 4.63 -2.23 0.20; O(l) -5.80 -0.14 1.35"}}, "notes": ["On the clean face, the reactants are still whole on both sides of the saddle, so it only changes how they're bound.", "The two faces' tops are bound in unlike ways, so their difference includes a change of path.", "Where a top lies below the reactants or the products, the barrier is only the rise to the higher of those.", "In RPBE the reactant lies above the free molecule at this structure, so barriers and rates from that state mean little there."], "doubts": ["Some of these results are doubtful; see the notes after them."], "notes_on_the_results": {"doubts": ["On PET-MAD 16 of 112 starts of Ir(C2H4)2(acac)* on the clean face broke up, so it may split as it lands. Its state is only the lowest that stayed whole."]}, "run_times": ["a search for a fragment's layers with the learned potential PET-MAD (158 atoms): 4,424 s on 16 vCPUs (AMD EPYC).", "anneals by molecular dynamics, and relaxations with a learned potential, and not DFT (134 atoms): 85 s on one shared H100.", "relaxations with a learned potential, and not DFT (134 atoms): 1 s on one shared H100.", "rev-vdW-DF2 relaxation of a slab in our DFT code, 4 runs (134 atoms): 183 to 268 s each on 16 vCPUs (AMD EPYC, Intel Xeon).", "rev-vdW-DF2 single point on a slab in our DFT code, with a search for lower electronic states, 4 runs (134 to 161 atoms): 111 to 935 s each on 16 vCPUs (AMD EPYC, Intel Xeon).", "a search for a fragment's poses with the learned potential PET-MAD (147 atoms): 2,318 s on 16 vCPUs (AMD EPYC).", "a search for a step's saddles with the learned potential PET-MAD, 3 runs (147 to 161 atoms): 3,464 to 7,679 s each on 16 vCPUs (Intel Xeon).", "a search for a fragment's poses among spectators with the learned potential PET-MAD (161 atoms): 1,861 s on 16 vCPUs (AMD EPYC).", "rev-vdW-DF2 search for a saddle and its ends in our DFT code, with the learned potential PET-MAD choosing the steps, 2 runs (161 atoms): 3,180 to 9,908 s each on 16 vCPUs (Intel Xeon).", "r²SCAN+rVV10 single point on a slab in our DFT code, with a search for lower electronic states, 2 runs (134 to 161 atoms): 590 to 823 s each on 16 vCPUs (Intel Xeon).", "optB88-vdW single point on a slab in our DFT code, with a search for lower electronic states, 2 runs (134 to 161 atoms): 212 to 332 s each on 16 vCPUs (Intel Xeon).", "RPBE single point on a slab in our DFT code, with a search for lower electronic states, 2 runs (134 to 161 atoms): 158 to 224 s each on 16 vCPUs (Intel Xeon).", "rev-vdW-DF2 force constants of an adsorbate by finite differences in our DFT code, 5 runs (161 atoms): 2,640 to 7,242 s each on 16 vCPUs (Intel Xeon)."]}